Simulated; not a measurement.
{"formula": "CdZn2S3", "space_group": "Cc", "property": "point defect", "of": {"defect": "S vacancy", "site": ["S", "4a", 0.1357, 0.2625, 0.8717]}, "method": {"name": "r²SCAN supercell at one k-point, searched from several starting structures in PBEsol, corrected for its size, and set against HSE06's band edges", "program": "VASP 6.6.1, with our DFT code for the band edges and the permittivity, and pydefect 0.10.1 for the correction", "known_error": "Seven anion vacancies' levels were 0.6 eV from measured ones on average; formation energies were 0.5 eV off for Schottky and Frenkel pairs, nearly all in halides, and a like calculation of neutral oxygen vacancies was 0.8 eV off."}, "notes": ["Charges from +2 to 0 were calculated, in a supercell of 48 atoms whose images lie 10.3 Å apart. There, at one mean-value k-point, away from Γ, VASP relaxed nine defect structures with PBEsol, and then, with r²SCAN, the best at each charge that the defect held. A relaxation stops, often at its first step in the second functional, once it is predicted to gain under 4 meV more in the first or 8 meV in the second, and that gain is counted. One that runs out of steps may have up to 50 meV left. The size correction (after Kumagai and Oba) uses a static permittivity of 8.8 to 8.9 by axis. Of three sites it is on the one that is lowest at a charge of +2, by 0.05 and 0.05 eV in PBEsol. Its other charges were started only there, and on another site its levels may differ.", "The remaining notes are on the crystal's structure and ground state.", "The gap in r²SCAN is typically 20 to 30% too narrow, by our tests."], "caution": "Some of these results are doubtful; see the notes after them.", "structure": {"cell": {"a": 6.787, "b": 11.804, "c": 6.76, "beta": 109.08}, "sites": [["Cd", "4a", 0, 0.0869, 0], ["Zn", "4a", 0.0004, 0.417, 0.0028], ["Zn", "4a", 0.0017, 0.2547, 0.5038], ["S", "4a", 0.1053, 0.4185, 0.3696], ["S", "4a", 0.1357, 0.2625, 0.8717], ["S", "4a", 0.1386, 0.0947, 0.3946]], "relaxed_in": "r²SCAN", "starting_structure": "a calculated one from the Alexandria database"}, "values": {"host_band_gap_eV": 2.82, "stable_charges": [2, 0], "further_charges_may_be_stable": true, "transition_levels": [{"charges": "+2/0", "above_valence_band_eV": 1.51, "below_conduction_band_eV": 1.31}], "formation_energy_with_fermi_level_at_valence_band_top_eV": {"+2": -1.02, "+1": 0.77, "0": 2.0}, "formation_energy_with_fermi_level_in_mid_gap_eV": 1.8, "growth_for_these_energies": {"favours_the_defect": "most", "chemical_potentials_from_elements_at_0_K_eV": {"S": -1.62}, "in_equilibrium_with": ["the phases into which the crystal would decompose, in its place", "elemental Cd", "solid CdS from the Materials Project"]}, "opposite_growth": {"chemical_potentials_from_elements_at_0_K_eV": {"S": 0.0}, "in_equilibrium_with": ["the phases into which the crystal would decompose, in its place", "elemental S"], "adds_to_formation_energy_eV": 1.62}, "capture_of_a_carrier": {"charge_before": 1, "captures": "electron", "zero_phonon_line_eV": 1.58, "relaxation_energy_eV": 1.09, "mean_phonon_energy_meV": 13, "huang_rhys_factor": 84.7, "classical_barrier_to_nonradiative_capture_eV": 0.06, "emission_peak_if_radiative_eV": null, "emission_width_at_300_K_eV": null}}, "ground_state": {"method": "r²SCAN", "program": "our DFT code", "energy_above_hull_meV_per_atom": 10, "magnetic_order": "none"}, "notes_on_the_results": {"notes": ["Aligned by the mean electrostatic potential, HSE06's valence-band top lies 0.44 eV below r²SCAN's, and its conduction-band bottom 0.20 eV above r²SCAN's, whose gap is 2.19 eV with the supercell's settings. Unless it is said below, a deep level stays put while those edges move, so its depth changes by that edge's shift.", "The level (+2/0) takes more than one electron at once (negative U), and there the charge +1 lies 0.28 eV higher.", "At a charge of +2, its 3 nearest Zn (at first 2.35 Å away) move about 0.65 Å outwards, and its nearest Cd (at first 2.53 Å away) moves about 0.55 Å outwards. At a charge of 0, its 3 nearest Zn (at first 2.35 Å away) move by up to 0.4 Å outwards and 0.3 Å inwards, and its nearest Cd (at first 2.53 Å away) moves about 0.95 Å inwards.", "These energies put the crystal 10 meV per atom above its competing phases of other formulas, which is within the functional's error, so it is taken as level with them, which narrows the chemical potentials' range or fixes them.", "At a charge of +1 the defect can capture an electron from the conduction-band bottom, which frees 1.58 eV. The atoms then move, by 8.7 amu^½ Å in mass-weighted distance, and give 1.09 eV to phonons, so the emission peaks at 0.49 eV. Of that relaxation, 0.13 eV is the correction for the cell's size, mostly for the ions' polarisation beyond it. The motion and its forces are only those within the cell. By the forces that set off that motion, the phonons' mean energy is 13 meV, and so the Huang–Rhys factor is 85. That makes the band 0.28 eV wide at half its height in the cold, and 0.56 eV at 300 K. The two states' parabolas cross 0.06 eV up, which is the classical barrier to capture without light. Any error in HSE06's gap passes into these energies. This capture is at the level (+1/0), 1.23 eV above the valence-band top and 1.58 eV below the conduction-band bottom. That isn't among the levels above, since the state at a charge of +1 misses being stable by 0.28 eV where it comes nearest. In that state, with one unpaired electron and 41% of the atoms' spin on one Cd, its 3 nearest Zn (at first 2.35 Å away) move about 0.45 Å outwards, and its nearest Cd (at first 2.53 Å away) moves about 0.45 Å inwards. Stiff modes rule the phonons' mean energy, so the Huang–Rhys factor is a lower bound. By these energies so much of what the capture frees goes to phonons that it would hardly give light, so its peak and width are only for information. In our tests in GaN, this method's emission peaks were 0.15 to 0.9 eV too low.", "No run was made at a negative charge, since the search stops where PBEsol shows no level of the defect's own for more electrons, so such a state isn't ruled out.", "A separate search, for the crystal's doping limits or its neutral vacancies, which our DFT code relaxed from a learned potential's guesses, found this defect lower, with a formation energy at the valence-band top of 1.45 eV at a charge of 0, 4.39 eV at −1 and 7.30 eV at −2, though perhaps on another site. So a stable charge or a level may be missing or wrong here.", "With the Fermi level less than 0.51 eV above the valence-band top its energy is below zero, so it would form until it had pushed the Fermi level back.", "HSE06 often makes so wide a gap too narrow, by a few tenths of an eV or, in the widest, by over 2 eV, so levels may lie further from one edge or both than is given, and one just inside the true gap may be missed. The edges' error also passes into the formation energies of charged states, and of those with a shallow or localised carrier."]}, "run_times": {"this_property": ["Our DFT code, r²SCAN single point (12 atoms, 36 k-points): 7 s on 4 vCPUs (AMD EPYC 9R45).", "Our DFT code, HSE06 single point (12 atoms, 36 k-points): 59 s on 16 vCPUs (AMD EPYC).", "Our DFT code, r²SCAN single point with band energies (12 atoms, 80 k-points, bands at 4 k-points): 21 s on 4 vCPUs (AMD EPYC).", "Our DFT code, r²SCAN DFPT Γ-point phonons, permittivity and Born charges with their ground state (12 atoms, 4×4×4 k-mesh, further k-points of its own for the field's response): 87 s on 16 vCPUs (AMD EPYC).", "pydefect, finite-size charge corrections, 9 runs: 2 to 3 s each on 4 vCPUs, summing to 21 s.", "Its runs, timed or not, include those on the perfect crystal, and any on an element, but not those behind its hull of competing phases."]}}